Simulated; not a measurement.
{"formula": "MoTe2", "space_group": "P2_1/m", "property": "Raman spectrum", "method": {"name": "harmonic modes at Γ, from force constants by displacements in r²SCAN+rVV10", "program": "The DFT code, with our own scripts for the modes and their symmetries", "known_error": "In our tests on 8 metals, half of 23 measured Raman lines were met within 2.1%, but three were 13 to 15% off."}, "notes": ["Only a few kinds of bond are examined in naming a mode's motion, so it may also stretch others.", "The lines' areas aren't calculated.", "The k-points can move a metal's low modes far: in our tests a denser mesh raised one by half in one metal, and made a large imaginary one real in another.", "The values leave out spin–orbit coupling."], "caution": "Some of these results are doubtful; see the notes after them.", "structure": {"cell": {"a": 6.321, "b": 3.493, "c": 14.178, "beta": 92.65}, "sites": [["Mo", "2e", 0.1791, 0.25, 0.4929], ["Mo", "2e", 0.6807, 0.25, 0.0074], ["Te", "2e", 0.0838, 0.25, 0.1022], ["Te", "2e", 0.4078, 0.25, 0.8549], ["Te", "2e", 0.5614, 0.25, 0.3976], ["Te", "2e", 0.9356, 0.25, 0.645]], "relaxed_in": "r²SCAN+rVV10", "starting_structure": "a calculated one from the Materials Project"}, "values": {"lines_allowed_by_symmetry": 18, "strongest_line_cm-1": null, "strongest_line_percent_of_area": null, "strongest_line_efficiency_1e-9_per_cm_per_sr": null, "total_efficiency_1e-9_per_cm_per_sr": null, "lines": [{"frequency_cm-1": 78, "symmetry": "Ag", "kinetic_energy_and_motion": "Te 92%"}, {"frequency_cm-1": 88, "symmetry": "Ag", "kinetic_energy_and_motion": "Te 93%"}, {"frequency_cm-1": 94, "symmetry": "Bg", "kinetic_energy_and_motion": "Te 83%, Mo 17%"}, {"frequency_cm-1": 96, "symmetry": "Bg", "kinetic_energy_and_motion": "Te 83%, Mo 17%"}, {"frequency_cm-1": 108, "symmetry": "Bg", "kinetic_energy_and_motion": "Te 100%"}, {"frequency_cm-1": 108, "symmetry": "Bg", "kinetic_energy_and_motion": "Te 100%"}, {"frequency_cm-1": 113, "symmetry": "Ag", "kinetic_energy_and_motion": "Te 93%"}, {"frequency_cm-1": 118, "symmetry": "Ag", "kinetic_energy_and_motion": "Te 93%"}, {"frequency_cm-1": 129, "symmetry": "Ag", "kinetic_energy_and_motion": "Te 98%"}, {"frequency_cm-1": 131, "symmetry": "Ag", "kinetic_energy_and_motion": "Te 98%"}, {"frequency_cm-1": 162, "symmetry": "Ag", "kinetic_energy_and_motion": "Te 95%"}, {"frequency_cm-1": 166, "symmetry": "Ag", "kinetic_energy_and_motion": "Te 95%"}, {"frequency_cm-1": 193, "symmetry": "Bg", "kinetic_energy_and_motion": "Mo 82%, Te 18%; stretches Mo–Te"}, {"frequency_cm-1": 197, "symmetry": "Bg", "kinetic_energy_and_motion": "Mo 84%, Te 16%; stretches Mo–Te"}, {"frequency_cm-1": 260, "symmetry": "Ag", "kinetic_energy_and_motion": "Mo 86%; stretches Mo–Te"}, {"frequency_cm-1": 262, "symmetry": "Ag", "kinetic_energy_and_motion": "Mo 86%; stretches Mo–Te"}, {"frequency_cm-1": 269, "symmetry": "Ag", "kinetic_energy_and_motion": "Mo 92%; stretches Mo–Te"}, {"frequency_cm-1": 271, "symmetry": "Ag", "kinetic_energy_and_motion": "Mo 92%; stretches Mo–Te"}], "optical_modes_by_where_symmetry_allows_them": {"Raman": "12Ag + 6Bg", "infrared": "5Au + 10Bu"}}, "ground_state": {"method": "r²SCAN+rVV10", "program": "dft", "energy_above_hull_meV_per_atom": 15, "magnetic_order": "none"}, "notes_on_the_results": {"notes": ["In r²SCAN+rVV10 the crystal has no gap, so any laser would be in resonance.", "The lowest frequency is too near zero to tell whether the crystal would distort, since for such a vibration a real one under 20 cm⁻¹ can't be told from an imaginary one.", "In its harmonic spectrum, by frozen waves, a mode at Γ or on the zone's boundary is too soft, beside the calculation's noise, to be sure of its frequency or that it's real.", "The remaining notes are on the crystal's structure and ground state.", "The crystal lies 15 meV per atom above another structure of this formula, a measured one (COD 9009147) in space group P6_3/mmc."]}, "run_times": {"this_property": ["r²SCAN+rVV10 finite-difference Γ-point phonons with their ground state (12 atoms, 288 k-points): 17 min on 16 vCPUs (AMD EPYC)."]}}